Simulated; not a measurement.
{"formula": "Ba2PdAu6Si", "space_group": "R-3m", "property": "band gap", "method": {"name": "HSE06, without phonons or spin–orbit coupling", "program": "dft", "known_error": "In our tests HSE06 closed several narrow gaps, of up to 0.3 eV, and an optical one of 0.75 eV. A zero can also be false where the real crystal has a lower symmetry."}, "structure": {"cell": {"a": 6.667, "c": 18.788}, "sites": [["Ba", "6c", 0, 0, 0.2823], ["Pd", "3a", 0, 0, 0], ["Au", "18h", 0.1444, 0.8556, 0.1102], ["Si", "3b", 0, 0, 0.5]], "relaxed_in": "r²SCAN", "starting_structure": "a calculated one from the Alexandria database"}, "values": {"band_gap_eV": 0.0, "band_gap_with_spin_orbit_eV": null}, "ground_state": {"method": "r²SCAN", "program": "dft", "energy_above_hull_meV_per_atom": 70, "band_gap_eV": 0.0, "band_gap_with_spin_orbit_eV": 0.0, "magnetic_order": "none"}, "notes_on_the_results": {"notes": ["HSE06 with spin–orbit coupling wasn't run, since so plain a metal would have no gap with it either."]}, "run_times": {"this_property": ["HSE06 single point with band energies (10 atoms, 4×4×4 k-mesh, bands at 5 k-points): 19 s on 16 vCPUs (AMD EPYC)."]}}